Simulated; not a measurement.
{"formula": "LiCe2GaS5", "space_group": "Cmc2_1", "property": "orbital make-up of the electronic states", "method": {"name": "r²SCAN, with Löwdin's projections of the states", "program": "our DFT code", "known_error": "In our tests on 61 crystals, our DFT code and VASP agreed within 0.05 eV on a centre and 1 point on a share nine times in ten, but another choice of orbitals often changes a share by 10 to 60% of itself, and typically moves a centre by 0.1 eV, or by 0.3 for an early metal's d and 0.7 for a metal's p."}, "notes": ["Our DFT code projects the states on free atoms' orbitals, made orthogonal by Löwdin's method, and our own script averages over energy, so counts and shares are approximate.", "A shell's centre is the mean energy of the middle 80% of its filled states, over all its element's atoms, and its marks are the means around their 10% and 90% points. Its count includes its share of the bonds, so a formally empty shell has one too.", "Energies are from the valence-band top, and states are counted down to −12 eV, or −17 for Ce 5d, Ga 4s, Ga 4p and S 3p. A shell may have gaps between its marks, so its centre is a mean and needn't be a level. Weight in a distant band can pull a mark far out, and the centre too.", "The shares of the highest filled and the lowest empty state are means over any states that are degenerate with them. Those within 0.3 eV can differ, since a flatter band nearby can outweigh that state.", "The rest of the states lies in shells that aren't named, such as most elements' outer s, or in no orbital, as between the atoms. Most metals' empty p shells aren't projected on, so their neighbours' counts and shares take in part of that weight.", "The d shell of Ce is wide enough to take in part of the neighbours' states, so its weight in the filled states can be too high.", "These states are calculated without spin–orbit coupling, which would split Ce 4f.", "The remaining notes are on the crystal's structure and ground state.", "r²SCAN leaves the 4f electron of trivalent Ce at the Fermi level, which can make an insulator a metal. A partly filled 4f shell has several states in r²SCAN, and a calculation can end in one that is up to 0.1 eV per atom above the lowest.", "Beside the open 4f shell of trivalent Ce, Eu or Yb, the gap in r²SCAN usually opens at the 4f levels, and was 4 to 8 times too narrow in our tests on five oxides.", "r²SCAN can choose the wrong magnetic order, or give one to a crystal that really has none."], "caution": "The crystal's structure or ground state is in some doubt; see the notes after the results.", "values": {"filled_shells": {"Ce 5d": {"electrons_per_atom": 1.7, "centre_eV": null, "lower_mark_eV": null, "upper_mark_eV": -2.2}, "Ce 4f": {"electrons_per_atom": 1.2, "centre_eV": -0.31, "lower_mark_eV": -2.4, "upper_mark_eV": 0.0}, "Ga 4s": {"electrons_per_atom": 0.9, "centre_eV": -8.75, "lower_mark_eV": -14.4, "upper_mark_eV": -5.5}, "Ga 4p": {"electrons_per_atom": 1.7, "centre_eV": null, "lower_mark_eV": null, "upper_mark_eV": -3.1}, "S 3p": {"electrons_per_atom": 4.7, "centre_eV": -3.2, "lower_mark_eV": -5.3, "upper_mark_eV": -1.9}}, "shares_within_0.3_eV_of_the_valence_band_top_percent": {"Ce 4f": 97, "S 3p": 1, "Ce 5d": 1}, "shares_within_0.3_eV_of_the_conduction_band_bottom_percent": {"Ce 5d": 46, "Ce 4f": 33, "S 3p": 7, "Ga 4s": 6, "Ga 4p": 3, "the rest": 6}, "shares_of_the_highest_filled_state_percent": {"Ce 4f": 96, "S 3p": 2, "Ce 5d": 1}, "shares_of_the_lowest_empty_state_percent": {"Ce 5d": 58, "Ce 4f": 14, "S 3p": 12, "Ga 4s": 8, "Ga 4p": 3, "the rest": 6}, "other_spins_edge_below_the_valence_band_top_eV": 1.16, "other_spins_edge_above_the_conduction_band_bottom_eV": 0.18, "top_and_bottom_have_opposite_spins": false}, "structure": {"cell": {"a": 3.887, "b": 17.012, "c": 11.473}, "sites": [["Li", "4a", 0, 0.214, 0], ["Ce", "4a", 0, 0.1228, 0.3353], ["Ce", "4a", 0, 0.1346, 0.713], ["Ga", "4a", 0, 0.4349, 0.5677], ["S", "4a", 0, 0.0437, 0.962], ["S", "4a", 0, 0.2923, 0.351], ["S", "4a", 0, 0.316, 0.6597], ["S", "4a", 0, 0.3568, 0.0175], ["S", "4a", 0, 0.4986, 0.2394]], "relaxed_in": "r²SCAN", "starting_structure": "a calculated one from the Alexandria database"}, "ground_state": {"method": "r²SCAN", "program": "our DFT code", "energy_above_hull_meV_per_atom": 32, "magnetic_order": "ferromagnetic", "kind_of_order_is_decided_in_this_method": false}, "notes_on_the_results": {"notes": ["Part of Ce 5d lies far down, among the s bands, which pull its lower mark down to −12.5 eV, and can pull its centre too, which comes out at −4.40 eV, so neither is given as a value.", "Part of Ga 4p lies far down, among the s bands, which pull its lower mark down to −13.6 eV, and can pull its centre too, which comes out at −7.25 eV, so neither is given as a value.", "The remaining notes are on the crystal's structure and ground state.", "The magnetic order is undecided, since the lowest states are too close to rank with confidence."]}, "run_times": {"this_property": ["Our DFT code, r²SCAN single point with density of states, with its SCF unconverged (36 atoms, 48 k-points, 280-point k-mesh for the density of states, spin-polarised): 17 min on 16 vCPUs (Intel Xeon).", "Our DFT code, r²SCAN single point with density of states (36 atoms, 48 k-points, 280-point k-mesh for the density of states, spin-polarised): 25 min on 32 vCPUs (Intel Xeon).", "Together these used 18 vCPU-hours."]}}